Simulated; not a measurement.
{"formula": "Y4N2S3", "space_group": "C2/c", "property": "spin–orbit splittings at the band edges", "method": {"name": "r²SCAN with spin–orbit coupling", "program": "dft", "known_error": "In our tests on 11 semiconductors with no atom heavier than tellurium, r²SCAN's split-off energies were typically 5% under the measured ones (in Carrier and Wei, arXiv:cond-mat/0403409), while its gaps are usually too narrow, and its spin splittings have had only one test against measurement (Sakano et al., arXiv:1205.3005)."}, "notes": ["The bands, and so the gap, were made self-consistent with spin–orbit coupling, with no atom moved.", "The crystal has an inversion, which with time reversal keeps every level twofold, so no band's spins are split.", "Coordinates of k are in the reciprocal axes of the conventional cell.", "The remaining notes are on the crystal's structure and ground state.", "The gap in r²SCAN is typically 20 to 30% too narrow, by our tests."], "values": {"r²SCAN_gap_without_the_coupling_eV": 1.98, "r²SCAN_gap_with_the_coupling_eV": 1.98, "valence_top_at": "near k = (0, 0.75, 0)", "conduction_bottom_at": "near k = (0, 0.67, 0)", "valence_spin_splitting_meV": 0, "valence_spin_splitting_coefficient_α_eV_Å": 0, "conduction_spin_splitting_meV": 0, "conduction_spin_splitting_coefficient_α_eV_Å": 0}, "structure": {"cell": {"a": 17.282, "b": 9.514, "c": 12.332, "beta": 134.98}, "sites": [["Y", "8f", 0.0916, 0.2045, 0.6828], ["Y", "8f", 0.1186, 0.192, 0.2451], ["Y", "8f", 0.1359, 0.4449, 0.0296], ["Y", "8f", 0.1759, 0.0424, 0.0644], ["N", "8f", 0.0836, 0.2297, 0.0377], ["N", "8f", 0.1907, 0.0093, 0.7535], ["S", "4c", 0.25, 0.25, 0], ["S", "4e", 0, 0.9755, 0.25], ["S", "8f", 0.0983, 0.4968, 0.7228], ["S", "8f", 0.141, 0.2496, 0.5065]], "relaxed_in": "r²SCAN", "starting_structure": "a guess, made by putting other elements into another crystal's structure, and relaxing or resizing it with learned potentials"}, "ground_state": {"method": "r²SCAN", "program": "dft", "energy_above_hull_meV_per_atom": 44, "magnetic_order": "none"}, "notes_on_the_results": {"notes": ["Without the coupling, neither edge is a threefold level that lies clear of the other bands, so no split-off energy is given.", "The remaining notes are on the crystal's structure and ground state.", "The crystal lies 44 meV per atom above another structure of this formula, one from the Materials Project in space group C2/m."]}, "run_times": {"this_property": ["r²SCAN+SOC single point with band energies (36 atoms, 16 k-points, with a search for the band edges over many further k-points): 81 s on 16 vCPUs (Intel Xeon)."]}}